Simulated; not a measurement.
{"formula": "CsIOF4", "space_group": "Pnma", "property": "Bader charges", "method": {"name": "r²SCAN, with Bader's analysis of the density", "program": "our DFT code", "known_error": "In our tests on over 100 crystals, our DFT code's and VASP's mean charges of an element differed by 0.01 e in the median, and by about 0.3 e at most, in perchlorates, where our DFT code's match a calculation with all the electrons."}, "notes": ["A Bader charge is not an oxidation state: in a salt it's usually smaller, and in an alloy it also counts how the atoms share the space.", "Our own script averages the atoms' charges, and gives any maximum of the density on a bond between two like atoms of a non-metal or metalloid to those atoms.", "The values leave out spin–orbit coupling.", "The remaining notes are on the crystal's structure and ground state.", "The gap of a halide in r²SCAN is typically 25 to 35% too narrow, by our tests.", "With spin–orbit coupling a gap in r²SCAN is usually too narrow, so it needn't be nearer the real one than the gap without."], "values": {"mean_charges_e": {"Cs": 0.95, "I": 2.97, "O": -1.09, "F": -0.71}, "mean_basin_volumes_Å3": {"Cs": 36.8, "I": 14.1, "O": 18.7, "F": 16.9}}, "structure": {"cell": {"a": 6.166, "b": 6.057, "c": 15.399}, "sites": [["Cs", "4c", 0.2147, 0.25, 0.102], ["I", "4c", 0.2278, 0.25, 0.8378], ["O", "4c", 0.4877, 0.25, 0.6012], ["F", "8d", 0.098, 0.0162, 0.7613], ["F", "8d", 0.1529, 0.5207, 0.4159]], "relaxed_in": "r²SCAN", "starting_structure": "a measured one from the Crystallography Open Database"}, "ground_state": {"method": "r²SCAN", "program": "our DFT code", "energy_above_hull_meV_per_atom": 0, "magnetic_order": "none"}, "notes_on_the_results": {"notes": ["The basins leave out 5% of the cell, where the density is under 0.001 electrons per bohr³."]}, "run_times": {"this_property": ["Our DFT code, r²SCAN single point with Bader charges (28 atoms, 72 k-points): 23 s on 16 vCPUs (AMD EPYC)."]}}